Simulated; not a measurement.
{"reaction": "Ga(nBu)Cl2 → GaHCl2 + C4H8", "what": "β-Hydride elimination from nBu in butyldichlorogallium, in the gas", "ligands": {"nBu": "butyl"}, "about": "Each species is calculated as one uncharged molecule in vacuum, in its lowest form found, whatever its form in a real solid, liquid or vapour. Molecules are chosen to fill series, and some have never been made.", "series": ["β-Hydride elimination from nBu in M(nBu)Cl2, in the gas", "β-Hydride elimination from X in GaCl2X, in the gas"], "method": {"program": "The DFT code, in Gaussian basis sets, with all electrons and scalar relativity (X2C).", "structures": "Shapes, conformers and spins were searched with the learned potential OrbMol-v2. The lowest few of each spin were then relaxed in PBE0-D3(BJ), which also gave the harmonic vibrations. That used x2c-TZVPPall on C and H, and the energies' basis on other atoms.", "energies": "Single points on those structures, each with a search for lower electronic states, in x2c-TZVPPall (quadruple zeta from K on) with added diffuse functions, and with no counterpoise correction. Open shells are unrestricted, and so is a singlet where that lowers it. Each species has the spin that is lowest in ωB97M-V, which is the main method. ωB97M(2) is a double hybrid.", "CCSD(T)": "On restricted Hartree–Fock orbitals, in x2c-TZVPPall, plus MP2's change on going to x2c-QZVPPall with added diffuse functions. Hf to Hg instead have cc-pwCVTZ-PP and cc-pwCVQZ-PP, with core potentials. The valence is correlated, with any shells just under it, and the rest is frozen. It isn't extrapolated to a complete basis.", "thermal_terms": "An ideal gas at 1 bar, of rigid rotors with PBE0-D3(BJ)'s unscaled harmonic vibrations. The entropy of modes under about 100 cm⁻¹ is damped by Grimme's formula. Only one conformer counts, so entropies and free energies of floppy molecules are rough. All the methods share these terms, and the spin–orbit shift.", "charges_and_bond_orders": "Intrinsic charges and spin populations come from the DFT code's own form of intrinsic atomic orbitals, and bond orders are Wiberg–Mayer indices in similar orbitals.", "spin_orbit_coupling": "Only degenerate radicals' first-order lowering is counted, from their PBE0 orbitals, or for a free atom from the DFT code's built-in PBE atom."}, "check_against_measurements": "This kind of step is unchecked, as the check had no such case. On 16 measured enthalpies of reductive elimination (of H2, CH4, SiH4 or a halogen, mostly from groups 13 and 14), ωB97M-V is off by a mean of 11 kJ/mol (3.7%), and passes the marks that were set beforehand.", "check_of_the_search": "Of 139 random reactions that were searched again, with 2.5 times the effort and other random starts, 0 of 263 species and 2 of 32 saddles came out over 4 kJ/mol lower. The largest fall in a barrier was 41 kJ/mol (13%). The reaction enthalpies moved by a mean of 0.1 kJ/mol (0.04%). That leaves out 1 whose repeat hadn't ended.", "products_less_reactants": {"enthalpy_at_298_K_kJ_per_mol": {"ωB97M-V": 120.9, "PBE0-D3(BJ)": 132.7, "r²SCAN-D4": 124.4, "ωB97M(2)": 123.0, "CCSD(T)": 121.2}, "agreement": "The 5 values agree on its sign. They span 12 kJ/mol, or 10% of ωB97M-V's.", "its_parts_kJ_per_mol": {"ωB97M-V electronic energy": 137.9, "spin–orbit shift": 0.0, "PBE0-D3(BJ) zero-point energy": -17.9, "heating to 298 K": 0.9}, "PBE0-D3(BJ)_entropy_at_298_K_J_per_mol_K": 168, "ωB97M-V_Gibbs_energy_at_1_bar_kJ_per_mol": {"298 K": 71, "500 K": 34, "700 K": -3}, "D3(BJ)_dispersion's_part_of_PBE0's_value_kJ_per_mol": 14.8}, "barrier": {"path": "One step, in the reactant's spin, in which a hydrogen moves from the ligand's β carbon to the centre, through a four-membered ring. No other mechanism was searched, and one may be faster.", "search": "It's the lowest found in 24 tries with the learned potential OrbMol-v2, refined in PBE0-D3(BJ). It was followed downhill to both sides in PBE0-D3(BJ) too.", "check_against_measurements": "A check on 9 measured activation energies (of β-hydride elimination from alkyls of B, Al and Ga, and of the decay of SiH4, Si2H6 and GeH4) missed its marks, as only 5 gave a saddle in PBE0. With ωB97M-V added for such saddles, 9 of the same cases give one, and ωB97M-V is off by a mean of 10 kJ/mol (6.3%), and most on Si2H6, whose saddle lies under its products. Its changes between like molecules are 83% off, and too few are clear for a verdict.", "from_the_separate_reactants_to_the_saddle_without_tunnelling": {"enthalpy_at_298_K_kJ_per_mol": {"ωB97M-V": 176.1, "PBE0-D3(BJ)": 171.7, "r²SCAN-D4": 162.1, "ωB97M(2)": 176.4, "CCSD(T)": 175.9}, "agreement": "The 5 values agree on its sign. They span 14 kJ/mol, or 8% of ωB97M-V's.", "its_parts_kJ_per_mol": {"ωB97M-V electronic energy": 191.7, "spin–orbit shift": 0.0, "PBE0-D3(BJ) zero-point energy": -14.7, "heating to 298 K": -0.9}, "PBE0-D3(BJ)_entropy_at_298_K_J_per_mol_K": -8, "ωB97M-V_Gibbs_energy_at_1_bar_kJ_per_mol": {"298 K": 178, "500 K": 179, "700 K": 180}, "D3(BJ)_dispersion's_part_of_PBE0's_value_kJ_per_mol": 0.8}, "saddle_in_PBE0-D3(BJ)": {"imaginary_wavenumber_cm⁻¹": 753, "breaking": [{"bond": "C–H", "length_Å": 1.72, "order": 0.29}, {"bond": "Ga–C", "length_Å": 2.059, "order": 0.55}], "forming": [{"bond": "Ga–H", "length_Å": 1.657, "order": 0.53}], "moving_hydrogen's_intrinsic_charge_e": -0.11, "centre's_intrinsic_charge_e": 0.72, "atoms_Å": "Ga 0.000 0.000 0.000; C 3.890 0.817 0.119; C 3.113 -0.128 -0.774; C 2.052 -0.932 -0.098; C 1.021 -1.580 -0.836; H 3.246 1.616 0.490; H 4.712 1.275 -0.431; H 4.311 0.294 0.980; H 2.677 0.398 -1.627; H 3.786 -0.885 -1.201; H 2.314 -1.345 0.872; H 1.408 0.401 0.778; H 1.031 -1.457 -1.913; H 0.633 -2.515 -0.453; Cl -0.381 1.527 -1.457; Cl -1.469 -0.590 1.435"}}, "rates": {"method": "Transition-state theory for this one path, with no tunnelling or recrossing. It's capped where the step or its reverse would outrun the collisions of hard spheres 5 Å across. It's the forward rate alone, in the high-pressure limit, so a small molecule at a reactor's pressure can be far slower, and a surface far faster. The rates aren't checked against measurements, and an error of 10 kJ/mol changes one 8-fold at 300 °C. The methods share their entropies, whose error can be tenfold too, and isn't in the spread.", "200 °C": {"log10_of_the_rate_per_s": {"ωB97M-V": -6.8, "PBE0-D3(BJ)": -6.3, "r²SCAN-D4": -5.2, "ωB97M(2)": -6.8, "CCSD(T)": -6.8}, "spread_across_methods_in_powers_of_ten": 1.6, "in_ωB97M-V": {"set_by": "the saddle", "ΔH_kJ_per_mol": 176, "log10_of_the_prefactor_of_exp(−ΔH/RT)_per_s": 12.7}}, "300 °C": {"log10_of_the_rate_per_s": {"ωB97M-V": -3.3, "PBE0-D3(BJ)": -2.9, "r²SCAN-D4": -2.0, "ωB97M(2)": -3.3, "CCSD(T)": -3.3}, "spread_across_methods_in_powers_of_ten": 1.3, "in_ωB97M-V": {"set_by": "the saddle", "ΔH_kJ_per_mol": 176, "log10_of_the_prefactor_of_exp(−ΔH/RT)_per_s": 12.8}}, "400 °C": {"log10_of_the_rate_per_s": {"ωB97M-V": -0.8, "PBE0-D3(BJ)": -0.4, "r²SCAN-D4": 0.3, "ωB97M(2)": -0.8, "CCSD(T)": -0.8}, "spread_across_methods_in_powers_of_ten": 1.1, "in_ωB97M-V": {"set_by": "the saddle", "ΔH_kJ_per_mol": 176, "log10_of_the_prefactor_of_exp(−ΔH/RT)_per_s": 12.9}}}, "species": [{"species": "Ga(nBu)Cl2", "name": "butyldichlorogallium", "formula": "C4H9Cl2Ga", "spin": "singlet", "starts_relaxed": {"by the learned potential": 40, "by DFT, until clearly higher": 3}, "in_PBE0-D3(BJ)": {"bonds_to_the_centre": [{"ligand": "nBu", "count": 1, "distances_Å": {"Ga–C": 1.943}, "bond_order": 0.87, "relaxed_force_constant_N_per_m": 240, "ligand's_intrinsic_charge_e": -0.16}, {"ligand": "Cl", "count": 2, "distances_Å": {"Ga–Cl": 2.137}, "bond_order": 0.96, "relaxed_force_constant_N_per_m": 229, "ligand's_intrinsic_charge_e": -0.32}], "angles_degrees": {"C–Ga–Cl": [122, 125], "Cl–Ga–Cl": [113]}, "centre's_charge_e": {"intrinsic": 0.82, "Bader": 1.47}, "dipole_moment_D": 3.61, "highest_filled_level_eV": -8.27, "orbital_gap_eV": 7.43, "zero_point_energy_kJ_per_mol": 328.0, "entropy_at_298_K_J_per_mol_K": 425, "strongest_harmonic_infrared_bands_[cm⁻¹,km/mol]": [[388, 34], [420, 85], [2999, 44], [3037, 40], [3096, 44]], "atoms_Å": "Ga 0.000 0.000 0.000; C 0.588 2.932 0.300; C 0.313 2.890 1.794; C 0.490 1.514 2.424; C -0.427 0.442 1.843; H 1.556 2.487 0.054; H 0.597 3.957 -0.076; H -0.194 2.429 -0.286; H 0.987 3.589 2.297; H -0.702 3.251 1.988; H 1.534 1.202 2.321; H 0.302 1.595 3.500; H -0.334 -0.490 2.407; H -1.476 0.746 1.882; Cl -1.423 -0.119 -1.590; Cl 1.979 -0.564 -0.589"}}, {"species": "GaHCl2", "name": "dichlorohydridogallium", "formula": "HCl2Ga", "spin": "singlet", "starts_relaxed": {"by the learned potential": 16, "by DFT, until clearly higher": 3}, "in_PBE0-D3(BJ)": {"bonds_to_the_centre": [{"ligand": "H", "count": 1, "distances_Å": {"Ga–H": 1.528}, "bond_order": 0.89, "relaxed_force_constant_N_per_m": 253, "ligand's_intrinsic_charge_e": -0.14}, {"ligand": "Cl", "count": 2, "distances_Å": {"Ga–Cl": 2.119}, "bond_order": 1.0, "relaxed_force_constant_N_per_m": 253, "ligand's_intrinsic_charge_e": -0.31}], "angles_degrees": {"Cl–Ga–Cl": [115], "Cl–Ga–H": [122]}, "centre's_charge_e": {"intrinsic": 0.76, "Bader": 1.45}, "dipole_moment_D": 1.77, "highest_filled_level_eV": -9.17, "orbital_gap_eV": 7.42, "zero_point_energy_kJ_per_mol": 24.7, "entropy_at_298_K_J_per_mol_K": 300, "strongest_harmonic_infrared_bands_[cm⁻¹,km/mol]": [[135, 7], [412, 23], [440, 158], [607, 68], [2084, 72]], "atoms_Å": "Ga 0.000 0.000 0.000; H 0.403 -0.931 -1.143; Cl -0.056 2.107 -0.217; Cl -0.547 -0.722 1.916"}}, {"species": "C4H8", "name": "1-butene", "formula": "C4H8", "smiles": "C=CCC", "spin": "singlet"}], "run_times": ["search over shapes, conformers and spins, with the learned potential OrbMol-v2, 3 runs (4 to 16 atoms): 16 to 111 s each on 4 vCPUs (AMD EPYC).", "PBE0-D3(BJ) relaxations and vibrations, in the DFT code (16 atoms): 239 s on 8 vCPUs (AMD EPYC).", "single points in four functionals, with PBE0's charges and bond orders, in the DFT code, 2 runs (16 atoms): 113 to 128 s each on 8 vCPUs (AMD EPYC).", "PBE0-D3(BJ) relaxations and vibrations, in the DFT code, 2 runs (4 to 12 atoms): 38 to 82 s each on 4 vCPUs (AMD EPYC).", "single points in four functionals, with PBE0's charges and bond orders, in the DFT code, 2 runs (4 to 12 atoms): 33 to 36 s each on 4 vCPUs (AMD EPYC).", "CCSD(T) in a triple-zeta basis, and MP2 in a quadruple-zeta one, in the DFT code, 2 runs (16 atoms): 228 to 267 s each on 16 vCPUs (AMD EPYC, Intel Xeon).", "CCSD(T) in a triple-zeta basis, and MP2 in a quadruple-zeta one, in the DFT code, 2 runs (4 to 12 atoms): 11 to 26 s each on 8 vCPUs (AMD EPYC).", "search for the saddle point, with the learned potential OrbMol-v2 (16 atoms): 216 s on 4 vCPUs (AMD EPYC).", "PBE0-D3(BJ) saddle search and vibrations, in the DFT code (16 atoms): 420 s on 8 vCPUs (AMD EPYC)."]}